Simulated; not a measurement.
{"formula": "RuAsTe", "space_group": "P2_1/c", "property": "orbital make-up of the electronic states", "method": {"name": "r²SCAN, with Löwdin's projections of the states", "program": "our DFT code", "known_error": "In our tests on 61 crystals, our DFT code and VASP agreed within 0.05 eV on a centre and 1 point on a share nine times in ten, but another choice of orbitals often changes a share by 10 to 60% of itself, and typically moves a centre by 0.1 eV, or by 0.3 for an early metal's d and 0.7 for a metal's p."}, "notes": ["Our DFT code projects the states on free atoms' orbitals, made orthogonal by Löwdin's method, and our own script averages over energy, so counts and shares are approximate.", "A shell's centre is the mean energy of the middle 80% of its filled states, over all its element's atoms, and its marks are the means around their 10% and 90% points. Its count includes its share of the bonds, so a formally empty shell has one too.", "Energies are from the valence-band top, and states are counted down to −12 eV, or −17 for As 4s, As 4p, Te 5s and Te 5p. A shell may have gaps between its marks, so its centre is a mean and needn't be a level. Weight in a distant band can pull a mark far out, and the centre too.", "The shares of the highest filled and the lowest empty state are means over any states that are degenerate with them. Those within 0.3 eV can differ, since a flatter band nearby can outweigh that state.", "The rest of the states lies in shells that aren't named, such as most elements' outer s, or in no orbital, as between the atoms. Most metals' empty p shells aren't projected on, so their neighbours' counts and shares take in part of that weight.", "These states are calculated without spin–orbit coupling, which would split Te 5p."], "caution": "The crystal's structure or ground state is in some doubt; see the notes after the results.", "values": {"filled_shells": {"Ru 4d": {"electrons_per_atom": 7.4, "centre_eV": -2.16, "lower_mark_eV": -4.9, "upper_mark_eV": -0.6}, "As 4s": {"electrons_per_atom": 1.7, "centre_eV": -10.9, "lower_mark_eV": -12.6, "upper_mark_eV": -6.9}, "As 4p": {"electrons_per_atom": 3.3, "centre_eV": -3.29, "lower_mark_eV": -6.2, "upper_mark_eV": -0.9}, "Te 5s": {"electrons_per_atom": 1.7, "centre_eV": -11.5, "lower_mark_eV": -13.0, "upper_mark_eV": -7.6}, "Te 5p": {"electrons_per_atom": 4.0, "centre_eV": -3.35, "lower_mark_eV": -6.2, "upper_mark_eV": -0.8}}, "shares_within_0.3_eV_of_the_valence_band_top_percent": {"Ru 4d": 63, "Te 5p": 20, "As 4p": 13, "As 4s": 1, "Te 5s": 1, "the rest": 3}, "shares_within_0.3_eV_of_the_conduction_band_bottom_percent": {"Ru 4d": 57, "Te 5p": 14, "As 4p": 11, "As 4s": 8, "Te 5s": 7, "the rest": 3}, "shares_of_the_highest_filled_state_percent": {"Ru 4d": 47, "Te 5p": 36, "As 4p": 13, "the rest": 3}, "shares_of_the_lowest_empty_state_percent": {"Ru 4d": 64, "As 4s": 11, "Te 5p": 10, "Te 5s": 8, "As 4p": 4, "the rest": 2}}, "structure": {"cell": {"a": 6.397, "b": 6.327, "c": 6.439, "beta": 113.4}, "sites": [["Ru", "4e", 0.2149, 0.009, 0.2057], ["As", "4e", 0.1461, 0.1437, 0.8309], ["Te", "4e", 0.344, 0.6246, 0.1342]], "relaxed_in": "r²SCAN", "starting_structure": "a calculated one from the Materials Project"}, "ground_state": {"method": "r²SCAN", "program": "our DFT code", "energy_above_hull_meV_per_atom": 0, "magnetic_order": "none"}, "notes_on_the_results": {"notes": ["The remaining notes are on the crystal's structure and ground state.", "Without spin–orbit coupling, a narrow gap in r²SCAN of a compound of Sb, Te, Hg or Tl can be too wide as well as too narrow."]}, "run_times": {"this_property": ["Our DFT code, r²SCAN single point with density of states (12 atoms, 100 k-points, 900-point k-mesh for the density of states): 42 s on 16 vCPUs (Intel Xeon)."]}}